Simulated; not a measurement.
{"formula": "CaAlAtO6", "space_group": "P-31c", "property": "relaxed structure and formation energy", "method": {"name": "r²SCAN", "program": "our DFT code", "known_error": "On oxides and halides in our tests, it missed measured formation enthalpies by 0.07 eV per atom and volumes by 1% on average."}, "notes": ["A learned potential took the relaxation's first steps, and DFT finished it. No distortion of lower symmetry was looked for, except any that an order of spins or orbitals brings, so the crystal may be unstable against one.", "The values with spin–orbit coupling rest on a further run, with no atom moved. All the others leave it out. In our tests on six compounds, our DFT code and VASP differed by 0.01 eV per atom on average in the coupling's effect on the formation energy.", "The hull is built from a list of measured and predicted phases of these elements, in the same method. Most of those were relaxed by a learned potential and then loosely by DFT, which in a few left the potential's cell as it was.", "Our list of phases has no other structure of this formula, so none was compared.", "Nearly all the compounds of At from which the hull is built are copies of like elements' compounds, so a missing competing phase is likelier than usual.", "Spin–orbit coupling, left out unless a result names it, is strong in At. In our r²SCAN tests it raised four astatides' formation energies by 0.2 eV per At atom, lowered KAtF₄'s by as much, and narrowed the astatides' gaps by up to 0.9 eV.", "Astatine has no stable isotope, so this crystal is radioactive.", "The gap in r²SCAN is typically 20 to 30% too narrow, by our tests."], "values": {"formation_energy_eV_per_atom": -1.786, "energy_above_hull_meV_per_atom": 63, "band_gap_eV": 1.91, "gap_is_direct": false, "least_direct_gap_eV": 2.0, "density_g_per_cm3": 5.34, "volume_Å3_per_atom": 12.89, "magnetic_order": "none", "formation_energy_with_spin_orbit_eV_per_atom": -1.702, "band_gap_with_spin_orbit_eV": 1.96, "least_direct_gap_with_spin_orbit_eV": 2.04, "dimensions_of_bonding": 3, "is_polar": false, "nearest_neighbours_Å": {"Al–O": 1.91, "At–O": 1.99, "Ca–O": 2.4}, "neighbours": {"Ca": "6 O at 2.40 Å [CaO₆ octahedron]", "Al": "6 O at 1.91 Å [AlO₆ octahedron, angles 83 to 95°]", "At": "6 O at 1.99 Å", "O": "1 Al at 1.91 Å, 1 At at 1.99 Å (Al–O–At 99°) and 1 Ca at 2.40 Å"}, "shortest_distances_of_other_pairs_Å": {"Ca–Al": 3.9}, "lowest_mixture_of_other_formulas": [{"formula": "CaAt2O6", "space_group": "P2_1/c", "share_of_atoms": 0.4, "formation_energy_eV_per_atom": -1.103, "structure_is_by_analogy": true}, {"formula": "Al2O3", "space_group": "R-3c", "share_of_atoms": 0.278, "formation_energy_eV_per_atom": -3.308, "structure_is_from": "the Materials Project"}, {"formula": "Ca3AtO6", "space_group": "R-3", "share_of_atoms": 0.222, "formation_energy_eV_per_atom": -2.19, "structure_is_by_analogy": true}, {"formula": "O2", "space_group": "C2/m", "share_of_atoms": 0.1, "formation_energy_eV_per_atom": -0.028, "structure_is_from": "the Materials Project"}], "energy_above_that_mixture_meV_per_atom": 63}, "structure": {"cell": {"a": 5.135, "c": 10.161}, "sites": [["Ca", "2b", 0, 0, 0], ["Al", "2c", "1/3", "2/3", 0.25], ["At", "2d", "2/3", "1/3", 0.25], ["O", "12i", 0.0118, 0.377, 0.1431]], "relaxed_in": "r²SCAN", "before_relaxation": {"source": "a guess, made by putting other elements into another crystal's structure, with its cell estimated from like compounds, by learned potentials and a fit to DFT's volumes", "space_group": "P-31c", "cell": {"a": 5.158, "c": 10.288}, "sites": [["Ca", "2b", 0, 0, 0], ["Al", "2c", "1/3", "2/3", 0.25], ["At", "2d", "2/3", "1/3", 0.25], ["O", "12i", 0.0189, 0.3786, 0.1438]]}}, "notes_on_the_results": {"notes": ["Through its 6 O, Ca shares corners with 6 Al and 6 At. Through its 6 O, Al shares edges with 3 At, and corners with 6 Ca. Through its 6 O, At shares edges with 3 Al, and corners with 6 Ca.", "The formation energy is relative to fcc Ca, fcc Al, solid At₂ (a calculated form, as the solid has never been made) and O₂ molecules.", "The relaxed crystal is itself among the listed phases, one built by analogy with a form of CaAlIO₆.", "No moments survive from a start with parallel spins.", "The band gap is indirect, from a point near k = (0.33, 0.29, 0.5) to Γ. The least direct gap lies at Γ. Here k is in the reciprocal axes of the conventional cell."]}, "run_times": {"relaxation_and_ground_state": ["The learned potential PET-MAD, first guess at the structure, which DFT may not use (18 atoms): 13 s on 4 vCPUs (Intel Xeon).", "Our DFT code, r²SCAN single point, 3 runs (18 atoms): from 9 s (32 k-points) to 49 s (48 k-points, spin-polarised) on 4 vCPUs (Intel Xeon), summing to 81 s.", "Our DFT code, r²SCAN relaxation (18 atoms, 48 k-points, 7 steps): 64 s on 4 vCPUs (Intel Xeon).", "Our DFT code, r²SCAN single point with band energies, 2 runs (18 atoms, 48 k-points): 22 s (bands at 35 k-points) and 26 s (bands at 36 k-points) on 4 vCPUs (Intel Xeon).", "Our DFT code, r²SCAN+SOC single point with band energies (18 atoms, 32 k-points, bands at 10 k-points): 55 s on 16 vCPUs (Intel Xeon).", "Together these used 28 vCPU-minutes."]}}